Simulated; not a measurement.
{"formula": "YB12", "space_group": "Fm-3m", "property": "Bader charges", "method": {"name": "r²SCAN, with Bader's analysis of the density", "program": "our DFT code", "known_error": "In our tests on over 100 crystals, our DFT code's and VASP's mean charges of an element differed by 0.01 e in the median, and by about 0.3 e at most, in perchlorates, where our DFT code's match a calculation with all the electrons."}, "notes": ["A Bader charge is not an oxidation state: in a salt it's usually smaller, and in an alloy it also counts how the atoms share the space.", "Our own script averages the atoms' charges, and gives any maximum of the density on a bond between two like atoms of a non-metal or metalloid to those atoms.", "Electrons between the atoms, as in an electride, count as an atom's unless the density has a maximum there."], "structure": {"cell": {"a": 7.49}, "sites": [["Y", "4a", 0, 0, 0], ["B", "48i", 0.5, 0.1689, 0.1689]], "relaxed_in": "r²SCAN", "starting_structure": "a measured one from the Crystallography Open Database"}, "values": {"mean_charges_e": {"Y": 1.86, "B": -0.15}, "mean_basin_volumes_Å3": {"Y": 12.3, "B": 7.7}}, "ground_state": {"method": "r²SCAN", "program": "our DFT code", "energy_above_hull_meV_per_atom": 0, "magnetic_order": "none"}, "run_times": {"this_property": ["Our DFT code, r²SCAN single point with Bader charges (13 atoms, 1,024 k-points): 8 s on 4 vCPUs (AMD EPYC)."]}}